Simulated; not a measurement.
{"property": "core-level binding energies and their shifts (XPS)", "surface": "α-cristobalite SiO₂(101) with 2.4 OSiMe₃ and 2.4 OH per nm²", "species": "SiF2 (silicon difluoride), adsorbed whole. Its Si is bonded to 1 O of the surface. It accepts 1 hydrogen bond.", "structure_from": "r²SCAN+rVV10 in our DFT code relaxed it, after a search with a learned potential. It's the lowest structure found in which the adsorbate stays whole, but the search also met a lower product of a reaction. In that functional it lies at -0.73 eV from the clean slab and the free adsorbate.", "series": ["Core levels after adsorption of SiF2 on the metals, nitrides and oxides that meet in selective deposition, changing the surface"], "slab": "The slab was cut from the bulk crystal, with two sheets of tetrahedra. Its lowest layers are held at the bulk's places, and their cut bonds are capped with H. Its top was annealed with the learned potential PET-MAD-S 1.6, and r²SCAN+rVV10 then chose among several forms. SiMe₃ took the place of H in half of the silanols. Here its cell has 64 O, 37 Si, 48 H, 12 C and 2 F in all, on 1.63 nm², which makes 0.61 of the added species per nm². The groups are crowded, and this is one of several ways to place them.", "definition": "A binding energy is the energy that takes one electron out of that atom's core shell, with the other electrons relaxed and the nuclei held, as in the main line of an X-ray photoelectron spectrum (XPS). It counts from the clean face's vacuum level, with the substrate's own lines held where they are on the clean face, as spectra are aligned in practice. A measured spectrum counts from the sample's Fermi level, and so lies several eV lower, so it's the distances between the lines here, the substrate's included, that compare with one. A shift is this line less the other, so that a positive one is a higher binding energy. Its initial-state part is the change in the depth of the shell's Kohn–Sham level without a hole, and its final-state part is the rest, which is negative where the hole is better screened. Satellites, multiplets and vibrations are left out.", "method": "Plane-wave PAW DFT in VASP 6.6.1, in r²SCAN, HSE06 and PBEsol, all on that one structure, with a cutoff of 450 eV, real-space projectors, Gaussian smearing of 0.05 eV, the Γ point, and the Coulomb kernel cut off across the vacuum. The PAW files are O, Si_GW, H, C and F. Each energy is the difference of two self-consistent total energies, with and without the hole (ΔSCF). The hole is spherical and has no spin, and the rest of the core is frozen. The runs have no spin. The electron leaves the slab. Our own classical correction turns the thin slab, with a hole in every cell, into a thick solid with one hole. It treats the hole as a charge in a layered dielectric (after Komsa and Pasquarello, Phys. Rev. Lett. 110, 095505, 2013), whose permittivity is the slab's own answer to a field in r²SCAN. With a hole the bands' fillings are held, with few or no empty bands, so VASP's warnings of too few bands and of their order are expected. The energy is minimised until a step gains under 3 meV, or for at most 16 steps (twice, if those still gain over 30), in PBEsol from the ground state's orbitals, and then in each other functional from the last one's. That aims at the state which grows out of the ground state, though where the hole pulls an empty level down, electrons can drift into it. Charges are Bader's, from critic2, and count the hole's own. They're only a rough guide to a shift, since a hole makes its atom's basin swell, and the border between two atoms of one element moves easily. So a species' gain of Bader electrons overstates what the hole draws from the slab, most of all where its atom is bonded to the surface. A bond here is a distance within about 0.4 Å of the sum of two covalent radii.", "scale": "The calculation gives only differences, so each functional is made to match one measured line of each element, which no shift depends on: Si 2p3/2 at 107.1 eV in SiH4 gas (our estimate from the 107.3 eV that Ozaki et al., 2016 give for Si 2p, which we take for the doublet's centre); F 1s at 694.31 eV in HF gas (as given by Beach, 1985); O 1s at 539.9 eV in H2O gas (as given by Ozaki et al., 2016).", "known_errors": "Our lab check was on OH, water and small molecules on oxides, half of them on TiO₂. r²SCAN missed 14 measured shifts between two lines of one element in one sample by 0.30 eV on average, or 11% of their mean size (HSE06 by 0.31 eV and PBEsol by 0.29 eV), and by 1.1 at most, and had the right sign in 14 of the 14 of 0.2 eV or more. It missed 4 distances between lines of unlike elements by 0.34 eV on average, or 0.16% (HSE06 by 0.26 eV and PBEsol by 0.53 eV), and by 0.5 at most. That met our own marks. It had no case like this one, with such a species on this sort of substrate, so these values' errors may be larger. On the molecules by which we chose the PAW files, r²SCAN's shifts differed on average from those of all-electron PySCF, whose whole core relaxes, by 0.18 eV for Si (7%; 6 molecules; 0.11 eV in the final-state part alone), 0.03 eV for F (3%; 8 molecules; 0.01 eV in the final-state part alone) and 0.03 eV for O (2%; 8 molecules; 0.05 eV in the final-state part alone). In tests on a few insulators and semiconductors, a line moved by 0.03 eV on average and 0.16 at most with the holes twice as far apart, at the same coverage (21 holes, in PBEsol); by 0.03 eV on average and 0.10 at most with a thicker slab (9 holes, in PBEsol); by 0.01 eV on average and 0.08 at most with a finer k-mesh (15 holes, in PBEsol); by 0.03 eV on average and 0.13 at most with a cutoff of 600 eV and exact projectors (9 holes, in r²SCAN). Between our thin slabs of one compound, the distance of the substrate's own lines from each other varies by up to about 0.4 eV (0.7 in SrTiO₃). No shift of a surface species from a free molecule was checked against measurements, and such a one also has the error of the face's vacuum level. The lines are for this coverage, and include the field of the species in the other cells. In three PBEsol tests outside metals, a quarter of the coverage moved a line by 0.14 to 0.37 eV, or 14 to 27% of the species' change to the vacuum level. A line also depends on its structure: bonds 0.02 Å shorter moved one molecule's Hf 4f by 0.22 eV.", "substrate": {"about": "Its own lines are of a hole on one atom near the clean slab's middle, which is only 7 Å under its outermost atoms, moved by their initial-state shifts to the mean of that element's atoms there.", "binding_energy_eV": {"Si 2p3/2": {"r²SCAN": 107.84, "HSE06": 107.87, "PBEsol": 107.58}, "O 1s": {"r²SCAN": 537.27, "HSE06": 537.23, "PBEsol": 537.22}}, "electronic_permittivity_in_the_slab's_middle_in_r²SCAN": 2.2, "change_of_the_vacuum_level_from_the_clean_face's_in_r²SCAN_eV": 0.19}, "lines": [{"line": "Si 2p3/2", "atom": "Si1", "which_is": "Si in SiF2, bonded to 2 F, and to O of the surface", "atoms_like_it_with_itself": 1, "bond_lengths_ang": {"F": [1.62, 1.64], "surface O": [2.1]}, "height_over_the_clean_face's_outermost_heavy_atom_ang": -1.6, "binding_energy_eV": {"r²SCAN": 107.48, "HSE06": 107.64, "PBEsol": 107.4}, "shifts": [{"from": "the substrate's own line", "eV": {"r²SCAN": -0.37, "HSE06": -0.22, "PBEsol": -0.19}, "initial-state_part_in_r²SCAN_eV": -0.64, "final-state_part_in_r²SCAN_eV": 0.27}, {"from": "free SiF2's Si bonded to 2 F", "eV": {"r²SCAN": -2.73, "HSE06": -2.71, "PBEsol": -2.79}, "initial-state_part_in_r²SCAN_eV": -1.1, "final-state_part_in_r²SCAN_eV": -1.63}], "in_r²SCAN": {"bader_charge_without_and_with_the_hole_e": [1.73, 2.13], "species'_gain_of_bader_electrons_with_the_hole": 0.3, "correction_for_the_hole's_images_already_included_eV": 2.14}}, {"line": "F 1s", "atom": "F2", "which_is": "F in SiF2, bonded to Si", "atoms_like_it_with_itself": 2, "bond_lengths_ang": {"Si": [1.62]}, "height_over_the_clean_face's_outermost_heavy_atom_ang": -2.4, "binding_energy_eV": {"r²SCAN": 690.68, "HSE06": 690.57, "PBEsol": 690.59}, "shifts": [{"from": "free SiF2's F bonded to Si", "eV": {"r²SCAN": -2.53, "HSE06": -2.54, "PBEsol": -2.62}, "initial-state_part_in_r²SCAN_eV": -1.2, "final-state_part_in_r²SCAN_eV": -1.33}], "in_r²SCAN": {"bader_charge_without_and_with_the_hole_e": [-0.87, -0.06], "species'_gain_of_bader_electrons_with_the_hole": 0.13, "range_of_the_like_atoms'_initial-state_shifts_from_this_one_eV": [0.0, 0.21], "correction_for_the_hole's_images_already_included_eV": 2.13}}, {"line": "O 1s", "atom": "O3", "which_is": "surface O bonded to H and Si, and to Si of the species", "atoms_like_it_with_itself": 1, "bond_lengths_ang": {"H": [0.97], "Si": [1.68], "species Si": [2.1]}, "height_over_the_clean_face's_outermost_heavy_atom_ang": -3.2, "binding_energy_eV": {"r²SCAN": 538.96, "HSE06": 538.91, "PBEsol": 538.83}, "shifts": [{"from": "the substrate's own line", "eV": {"r²SCAN": 1.7, "HSE06": 1.68, "PBEsol": 1.61}, "initial-state_part_in_r²SCAN_eV": 1.64, "final-state_part_in_r²SCAN_eV": 0.06}], "in_r²SCAN": {"bader_charge_without_and_with_the_hole_e": [-1.5, -0.95], "correction_for_the_hole's_images_already_included_eV": 2.09}}], "agreement_of_the_functionals": {"shifts_whose_sign_they_agree_on": 4, "shifts_whose_sign_they_disagree_on": 0, "their_mean_span": "0.11 eV, or 6% of the shifts' mean size"}, "clean_face's_top_atoms'_binding_energies_in_r²SCAN_eV": ["Si bonded to O and 3 C, 1.4 Å deep: 105.70", "O bonded to H and Si, 3.3 Å deep: 537.76", "Si bonded to 4 O, 4.9 Å deep: 107.86", "O bonded to 2 Si, 2.7 Å deep: 536.72", "Si bonded to 4 O, 4.3 Å deep: 107.73"], "structure": {"about": "In Å, with z along the outward normal. The atoms with lines are numbered, and the rest of the species and the slab's nearest atoms follow.", "cell_ang": [[12.857, 0.0, 0.0], [-2.052, 12.692, 0.0], [0.0, 0.0, 23.0]], "atoms": ["Si1 0.00 0.00 0.00", "F2 -0.90 -1.06 -0.84", "O3 -0.06 1.27 -1.67", "F 1.49 -0.54 -0.44", "H -0.27 2.19 -1.45", "Si -0.03 0.80 -3.28", "H 2.96 -1.22 -1.41", "O 0.78 -0.58 -3.26", "O 0.72 1.92 -4.14", "H 1.09 2.34 0.69", "H -0.94 -2.75 1.25", "O -1.52 0.56 -3.83", "H -3.01 0.37 0.09", "O 3.71 -1.71 -1.76", "O -0.19 -3.02 -2.80", "H 3.37 0.60 1.42", "H -3.16 -1.11 1.04", "H 1.84 -3.65 0.39", "H 1.28 3.85 -0.21", "C -3.63 -0.14 0.84", "Si -1.56 -3.87 -2.69", "O -1.82 -4.38 -1.20", "O 3.61 2.10 -1.20", "C 1.70 3.24 0.59", "Si 0.70 -2.11 -3.78", "O -2.93 2.65 -3.21", "Si 1.37 3.40 -4.18", "O -2.78 -2.96 -3.23"]}, "run_times": ["the ground state of a slab in VASP, in PBEsol and then r²SCAN and then HSE06, with its answer to a field (163 atoms): 1,238 s on 16 vCPUs (AMD EPYC).", "a core hole of a slab in VASP, in PBEsol and then r²SCAN and then HSE06, 3 runs (163 atoms): 878 to 1,489 s each on 16 vCPUs (AMD EPYC, Intel Xeon)."]}